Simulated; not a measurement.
{"formula": "SnPTe3", "space_group": "Pc", "property": "band gap under pressure", "method": {"name": "r²SCAN+rVV10, from cells of slightly less and more volume with the shape and atoms relaxed, at 0 K", "program": "dft", "known_error": "In our tests of r²SCAN on nine mostly stiff crystals without moments, the gap's dE/d ln V was on average 1.0 eV from the measured one and its dE/dP 7 meV per GPa, though a soft crystal's error per GPa can be many times that."}, "notes": ["The slopes leave out spin–orbit coupling, which can change them.", "The remaining notes are on the crystal's structure and ground state.", "Without spin–orbit coupling, a narrow gap in r²SCAN+rVV10 of a compound of Sb, Te, Hg or Tl can be too wide as well as too narrow."], "caution": "Some of these results are doubtful; see the notes after them.", "structure": {"cell": {"a": 7.403, "b": 8.181, "c": 12.615, "beta": 124.61}, "sites": [["Sn", "2a", 0, 0.1383, 0], ["Sn", "2a", 0.4657, 0.3499, 0.5019], ["P", "2a", 0.0749, 0.346, 0.6428], ["P", "2a", 0.3149, 0.1483, 0.7675], ["Te", "2a", 0.0868, 0.072, 0.2613], ["Te", "2a", 0.3207, 0.4476, 0.1514], ["Te", "2a", 0.4723, 0.0354, 0.6531], ["Te", "2a", 0.5781, 0.272, 0.9808], ["Te", "2a", 0.8036, 0.2177, 0.4332], ["Te", "2a", 0.9006, 0.4521, 0.7472]], "relaxed_in": "r²SCAN+rVV10", "starting_structure": "a guess, made by putting other elements into another crystal's structure, and relaxing or resizing it with learned potentials"}, "values": {"gap_slope_with_pressure_meV_per_GPa": null, "gap_slope_with_log_volume_eV": null, "least_direct_gap_slope_with_log_volume_eV": 1.8, "hydrostatic_bulk_modulus_GPa": 20.5}, "ground_state": {"method": "r²SCAN+rVV10", "program": "dft", "energy_above_hull_meV_per_atom": 75, "band_gap_eV": 0.8, "band_gap_with_spin_orbit_eV": 0.71, "magnetic_order": "none"}, "notes_on_the_results": {"notes": ["With 2% less and more volume (steps of 0.02 in ln V), and the shape and atoms relaxed, the pressure changes by +0.43 and −0.39 GPa, which is a bulk modulus of 20.5 GPa. Each 1% of volume changes a by 0.30%, b by 0.20% and c by 0.53%, and the angles too.", "The r²SCAN+rVV10 gap changes by −75 meV when squeezed and by +54 meV when stretched. Those make no single slope. The squeezed side alone gives a dE/d ln V of 3.74 eV and the stretched side 2.70, and neither counts as a result.", "The least direct gap changes by −37 meV when squeezed and by +35 meV when stretched, so its dE/d ln V is 1.80 eV and its dE/dP is −87.7 meV per GPa.", "The remaining notes are on the crystal's structure and ground state.", "Learned potentials relaxed some other structures of this formula and put them higher, and DFT didn't calculate them, so one may still be lower."]}, "run_times": {"this_property": ["r²SCAN+rVV10 relaxation in a fixed cell, 9 runs (20 atoms, 72 k-points): from 67 s (4 steps) to 2.8 min (6 steps) on 16 vCPUs (Intel Xeon), summing to 15 min.", "r²SCAN+rVV10 single point with band energies, 3 runs (20 atoms, 36 k-points, bands at 52 k-points): 28 to 55 s each on 16 vCPUs (Intel Xeon), summing to 2.0 min.", "Together these used 4.5 vCPU-hours."]}}